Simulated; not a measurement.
{"formula": "RaGdAgTe3", "space_group": "Cmcm", "property": "altermagnetism and spin splitting", "method": {"name": "r²SCAN+rVV10", "program": "dft", "known_error": "Its classing of a given order agreed with a second analysis for all 137 antiferromagnets in our tests, and r²SCAN overstated the largest splitting by 40% in the one metal that we set against photoemission (Yang et al., arXiv:2405.12575)."}, "notes": ["These values belong to the calculated collinear order, which may well not be the real one, and another order would have others.", "The remaining notes are on the crystal's structure and ground state.", "Nearly all the compounds of Ra from which the hull is built are copies of like elements' compounds, so a missing competing phase is likelier than usual.", "Without spin–orbit coupling, a narrow gap in r²SCAN+rVV10 of a compound of Sb, Te, Hg or Tl can be too wide as well as too narrow.", "With spin–orbit coupling a gap in r²SCAN+rVV10 is usually too narrow, so it needn't be nearer the real one than the gap without.", "r²SCAN+rVV10 can choose the wrong magnetic order, or give one to a crystal that really has none."], "caution": "Some of these results are doubtful; see the notes after them.", "structure": {"cell": {"a": 4.563, "b": 15.243, "c": 11.529}, "sites": [["Ag", "4c", 0, 0.467, 0.25], ["Ra", "4c", 0, 0.7528, 0.25], ["Gd", "4a", 0, 0, 0], ["Te", "4c", 0, 0.0749, 0.25], ["Te", "8f", 0, 0.3629, 0.0504]], "relaxed_in": "r²SCAN+rVV10", "starting_structure": "a guess, made by putting other elements into another crystal's structure, with its cell estimated from like compounds, by learned potentials and a fit to DFT's volumes"}, "values": {"is_altermagnet": true, "largest_spin_moment_within_a_sphere_μB": 7.02, "wave_type": "d", "mean_splitting_in_the_top_1_eV_of_filled_states_eV": 0.01, "mean_splitting_in_the_bottom_1_eV_of_empty_states_eV": 0.003, "largest_splitting_in_those_filled_states_eV": 0.067, "is_clearly_below_other_sorts_of_order": false, "best_other_order_less_best_altermagnet_meV_per_magnetic_atom": -0.1}, "ground_state": {"method": "r²SCAN+rVV10", "program": "dft", "energy_above_hull_meV_per_atom": 0, "magnetic_order": "antiferromagnetic", "kind_of_order_is_decided_in_this_method": false}, "notes_on_the_results": {"notes": ["In the calculated order, spins are parallel out to 4.56 Å, and opposed in all of the Gd–Gd pairs at 5.76 Å and in all at 7.35 Å. The real crystal's pattern can be another.", "It is an altermagnet, of d-wave type. No translation or inversion takes one spin's atoms to the other's, but a twofold rotation does. So the two spins' bands are split, with a sign that changes across two surfaces through Γ. Of the orders that were searched, the best that isn't an altermagnet lies within 0.5 meV per Gd of it, which is too close to rank. That compares the best order of each sort on the structure and k-points of the search's rougher runs, and so leaves out what each gains by relaxing. An order that alternates from cell to cell is no altermagnet. For each of the 5 distinct ways to double the cell, the one that is most like this order was also run, with no atom moved from this order's own relaxed structure. The lowest of those, which alternates across the (111) planes, lies within 0.5 meV per Gd of it, which is too close to rank. The energy that is given for the best other order counts the lowest of the doubled cells too.", "The splittings leave out spin–orbit coupling, and are between each band and the same band of the other spin at its k-point. A mean splitting is over a mesh of 251 k-points that is skewed to keep off the planes where symmetry allows no splitting. The largest splitting found in the top 1 eV of the filled states is 0.067 eV, between −0.59 and −0.52 eV from the valence top, at a point near k = (0.05, 0.23, 0.26). Bands are paired in order of energy, which understates a splitting where they cross. Here k is in the reciprocal axes of the conventional cell.", "The remaining notes are on the crystal's structure and ground state.", "The magnetic order is undecided, since the lowest states are too close to rank with confidence.", "The gap depends on the order: in r²SCAN+rVV10 and on the same k-points, another state, with a net moment of 7.0 μB per formula unit, has a gap that is 0.20 eV narrower."]}, "run_times": {"this_property": ["r²SCAN+rVV10 single point with band energies (12 atoms, 120 k-points, bands at 125 k-points, spin-polarised): 3.6 min on 16 vCPUs (Intel Xeon).", "r²SCAN+rVV10 single point, 6 runs (spin-polarised): from 69 s (12 atoms, 80 k-points) to 4.3 min (24 atoms, 40 k-points) on 16 vCPUs (Intel Xeon), summing to 19 min.", "Together these used 6.0 vCPU-hours."]}}